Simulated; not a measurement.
{"formula": "AlN", "space_group": "P6_3mc", "property": "point defect", "of": {"defect": "O on N's site", "site": ["N", "2b", "1/3", "2/3", 0.0605]}, "method": {"name": "r²SCAN supercell at one k-point, searched from several starting structures in PBEsol, corrected for its size, and set against HSE06's band edges", "program": "VASP 6.6.1, with our DFT code for the band edges and the permittivity, and pydefect 0.10.1 for the correction", "known_error": "Twenty donors' levels were 0.15 eV from measured ones on average, but the seven deeper than 0.1 eV were 0.4 off and the worst 1.4; formation energies were 0.5 eV off for Schottky and Frenkel pairs, nearly all in halides, and a like calculation of neutral oxygen vacancies was 0.8 eV off."}, "notes": ["Charges from +1 to −1 were calculated, in a supercell of 96 atoms whose images lie 10.0 Å apart. There, at one mean-value k-point, away from Γ, VASP relaxed eleven defect structures with PBEsol, and then, with r²SCAN, the best at each charge that the defect held. A relaxation stops, often at its first step in the second functional, once it is predicted to gain under 4 meV more in the first or 8 meV in the second, and that gain is counted. One that runs out of steps may have up to 50 meV left. The size correction (after Kumagai and Oba) uses a static permittivity of 7.9 to 8.5 by axis. Of two sites it is on the one that is lowest at a charge of +1, by 0.04 eV in PBEsol. Its other charges were started only there, and on another site its levels may differ.", "Aligned by the mean electrostatic potential, HSE06's valence-band top lies 0.67 eV below r²SCAN's, and its conduction-band bottom 0.02 eV below r²SCAN's, whose gap is 4.66 eV with the supercell's settings. Unless it is said below, a deep level stays put while those edges move, so its depth changes by that edge's shift.", "The remaining notes are on the crystal's structure and ground state.", "A crystal with this formula and space group has been made, but this one began from another, predicted structure, and needn't have the same arrangement of atoms.", "The gap in r²SCAN is typically 20 to 30% too narrow, by our tests."], "caution": "Some of these results are doubtful; see the notes after them.", "structure": {"cell": {"a": 3.097, "c": 10.034}, "sites": [["Al", "2a", 0, 0, 0], ["Al", "2b", "1/3", "2/3", 0.2489], ["N", "2a", 0, 0, 0.3105], ["N", "2b", "1/3", "2/3", 0.0605]], "relaxed_in": "r²SCAN", "starting_structure": "a calculated one from the Open Quantum Materials Database"}, "values": {"host_band_gap_eV": 5.31, "stable_charges": null, "transition_levels": [{"charges": "+1/0", "above_valence_band_eV": null, "below_conduction_band_eV": null}], "formation_energy_with_fermi_level_at_valence_band_top_eV": {"+1": -2.94, "0": null}, "formation_energy_with_fermi_level_in_mid_gap_eV": -0.29, "growth_for_these_energies": {"favours_the_defect": "most", "chemical_potentials_from_elements_at_0_K_eV": {"O": -5.51, "N": -3.24}, "in_equilibrium_with": ["elemental Al", "solid Al₂O₃ from the Materials Project"]}}, "ground_state": {"method": "r²SCAN", "program": "our DFT code", "energy_above_hull_meV_per_atom": 13, "magnetic_order": "none"}, "notes_on_the_results": {"notes": ["The level (+1/0) isn't settled: at a charge of 0, the search for a trapped electron found only one that has at most a quarter of its orbital on any one atom, and whose depth this method can't give. Whatever that state's energy, the charges +1 and −1 cross 5.21 eV above the valence-band top and 0.10 eV below the conduction-band bottom, so the donor level is at least that deep.", "At a charge of +1, it has 4 Al at 1.95 Å, where N had 4 Al at 1.89 Å. At a charge of −1, it has 3 Al at 1.88 Å, where N had 4 Al at 1.89 Å (of which 1 Al is now 2.52 Å away).", "These further numbers aren't settled. At a charge of 0 the search for a trapped electron found one that is bound by 0.70 eV, but only 12% of it lies on its leading atom. The distortion that traps the electron costs 1.71 eV, so that its light would peak at 2.90 eV.", "Whether a charge more negative than 0 is stable isn't known, since that turns on an energy that this method can't give.", "These numbers aren't settled, and are only for information. The charges that came out stable are +1 and −1. With the Fermi level at the valence-band top, the formation energy came out at 2.27 eV or less at a charge of 0 and 7.48 eV at −1. A bound isn't a run's energy, but that of the next charge with a weakly bound carrier added. Counted from the valence-band top, the runs put the level (+1/−1) at 5.21 eV.", "N₂ and O₂ are taken as no richer than at 1000 K and 1 bar, and all else is at 0 K. With the Fermi level less than 2.94 eV above the valence-band top its energy is below zero, so it would form until it had pushed the Fermi level back.", "Only the nearest neighbours are listed, so longer bonds may be left out. HSE06 often makes so wide a gap too narrow, by a few tenths of an eV or, in the widest, by over 2 eV, so levels may lie further from one edge or both than is given, and one just inside the true gap may be missed. The edges' error also passes into the formation energies of charged states, and of those with a shallow or localised carrier.", "The remaining notes are on the crystal's structure and ground state.", "The crystal lies 13 meV per atom above another structure of this formula, a measured one (COD 9008860) in space group P6_3mc too but with its atoms arranged differently."]}, "run_times": {"this_property": ["Our DFT code, r²SCAN single point (8 atoms, 192 k-points): 7 s on 4 vCPUs (AMD EPYC).", "Our DFT code, HSE06 single point (8 atoms, 72 k-points): 8 s on 16 vCPUs (AMD EPYC).", "Our DFT code, r²SCAN single point with band energies (8 atoms, 300 k-points, bands at 4 k-points): 7 s on 4 vCPUs (AMD EPYC).", "Our DFT code, r²SCAN DFPT Γ-point phonons, permittivity and Born charges with their ground state (8 atoms, 192 k-points, further k-points of its own for the field's response): 11 s on 16 vCPUs (AMD EPYC).", "pydefect, finite-size charge corrections, 13 runs: 2 to 3 s each on 4 vCPUs (AMD EPYC), summing to 29 s.", "Its runs, timed or not, include those on the perfect crystal, and any on an element, but not those behind its hull of competing phases."]}}